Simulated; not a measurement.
{"subject": "BP with Mg on 1.56% of the B sites (6.7×10²⁰ cm⁻³)", "series": ["Dopants on 1.56% of the B sites of BP (6.7×10²⁰ cm⁻³)", "Mg on B in BP"], "host": {"name": "BP", "space_group": "F-43m", "conventional_vectors_ang": {"a": [4.536, 0.0, 0.0], "b": [0.0, 4.536, 0.0], "c": [0.0, 0.0, 4.536]}, "about": "Its lattice was relaxed beforehand in our DFT code, with r²SCAN.", "conduction_edge_at": "0.82 of the way from Γ to X", "valence_edge_at": "Γ"}, "cell": {"about": "One neutral dopant in a periodic cell with the undoped lattice, so the dopants form an ordered array, all of them substitutional, with no pairs, clusters or compensating defects. It doesn't show whether so much can be dissolved, or how much of it would be active in a real sample. In particular, one neutral dopant can't form a negative DX centre by taking another's electron.", "formula": "B63P64Mg", "nearest_dopants_apart_ang": 12.8, "vectors_ang": [[0.0, 9.072, 9.072], [9.072, 0.0, 9.072], [9.072, 9.072, 0.0]]}, "structure": {"method": "r²SCAN in VASP 6.6.1 (our patched build), on a k-mesh of 3×3×3, through Γ, with our own optimiser. PBEsol first relaxed 6 starts with no symmetry in a cell of 64 atoms: the dopant on its site, with its neighbours moved out or in, with a bond broken in either of two ways, and shaken. r²SCAN then relaxed the lowest few there, each with the symmetry that it nearly had, and the best once more with no symmetry and a bond stretched. The lowest, and up to three others that might be lower at this concentration, were then relaxed in this cell. A form with less symmetry is taken only if it's lower by about 0.03 eV. In r²SCAN, a dopant whose valence differs from the replaced atom's began with a moment, and unless one is given lost it, or was lower without it. A hybrid's own relaxation, which wasn't run, might trap a carrier that this leaves free.", "site": "B site, beside 4 P", "point_group": "-43m", "keeps_the_site's_symmetry": true, "dopant's_move_ang": 0.0, "bonds_ang": ["P 2.270", "P 2.270", "P 2.270", "P 2.270"], "the_replaced_atom's_bonds_ang": ["P 1.964", "P 1.964", "P 1.964", "P 1.964"], "atoms_near_the_dopant_ang": ["Mg 0.000 0.000 0.000", "P 1.310 -1.310 -1.310", "P -1.310 -1.310 1.310", "P 1.310 1.310 1.310", "P -1.310 1.310 -1.310", "B 2.311 2.311 0.003", "B -2.311 -2.311 0.003", "B 2.311 0.003 2.311", "B -0.003 -2.311 2.311", "B -2.311 0.003 -2.311", "B -0.003 2.311 -2.311", "B 0.003 2.311 2.311", "B -2.311 -0.003 2.311", "B -2.311 2.311 -0.003", "B 0.003 -2.311 -2.311", "B 2.311 -0.003 -2.311", "B 2.311 -2.311 -0.003", "P -1.133 1.133 3.407", "P -3.407 1.133 1.133", "P -1.133 3.407 1.133", "P -1.133 -3.407 -1.133", "P 3.407 1.133 -1.133", "P 1.133 -3.407 1.133", "P 3.407 -1.133 1.133", "P -1.133 -1.133 -3.407", "P 1.133 1.133 -3.407", "P 1.133 -1.133 3.407", "P -3.407 -1.133 -1.133", "P 1.133 3.407 -1.133"]}, "lattice_strain": {"method": "r²SCAN in VASP 6.6.1 (our patched build): the doped cell's stress, less the undoped cell's and corrected for the plane waves' cutoff and the forces left on its atoms, over the host's stiffness. This is the strain that would free the cell, to first order, averaged over the dopant's orientations. It includes the free carriers' own effect. The bands below are at the undoped lattice, and the gap's further change is the undoped host's under this strain, in r²SCAN.", "known_error": "Against measured lattices, for 17 dopants in Si, Ge, diamond, GaAs, GaSb and two oxides, the median error in the strain over the dopants' density was 0.25 Å³, or 9%, with every sign right, which passed our check. In those oxides, Nb's in SrTiO₃ was 1% too large, and Sn's in In₂O₃ 37% too small. It has no layered host.", "mean_linear_strain_percent": 0.416, "linear_strain_over_the_dopants'_density_ang3": 6.21, "gap's_further_change_eV": 0.017}, "bands": {"method": "Each method is a self-consistent run in VASP 6.6.1 (our patched build) on the structure above, with a Gaussian smearing of 0.08 eV and no spin–orbit coupling. Our own script unfolds its orbitals by projecting them on the host's Bloch states. A doped cell's band edge is where most of the weight of the host's edge state has gone, so the dopant's own states may lie in the gap beyond it. Where the dopant splits degenerate states, an edge or valley is the mean of those that fold onto one k-point of the cell. Changes are from the same cell with no dopant, and an edge's own shift is against the mean potential at the cores of the host's atoms beyond the dopant's neighbours. A share on an atom is that of the weight within all the atoms' spheres. Carriers count as free where over half of their orbital (or 35%, if that gives a whole number of them) lies on the host's few states nearest the edge, or nearly all on its nearest dozen, and the edge itself holds some. Two filled orbitals that share one such state evenly count as one. The plane waves reach 330 eV, with the PAW files B_GW, Mg_GW and P_GW. Levels are from the doped cell's valence edge, and their ranges are over the k-points that were run. The dopant's own are the states with over a quarter of their weight on it, within the energies that were looked at. For these levels, an edge that isn't well defined is taken as the undoped cell's, aligned by the potential at the cores, or, in a cell with no free carriers or partly filled band, as its lowest empty level, if that is higher.", "known_error": "Which of a dopant's carriers are bound, and its own levels, weren't checked against measurements, and one dopant in a cell can't be a mixture of charge states. Mo on 6.25% of In₂O₃'s In sites has no free electrons here in HSE06, though measured Mo-doped films have 2 to 5×10²⁰ cm⁻³. In our tests on F in ZnO and Al in Si, a cutoff of 620 eV with finer grids moved the meta-GGAs' change of gap, Fermi level and mass by at most 1%. For Al in 54 atoms of Si, a finer k-mesh moved HSE06's by 3%, 1% and under 1%. The array's shape matters. For 147 dopants in two shapes of cell, scaled to one concentration, r²SCAN's change of gap differed by a median of 0.012 eV (28% of it), and for one in ten by over 0.04 eV, or more than its own size.", "HSE06, a screened hybrid": {"k_mesh": "2×2×2, through Γ", "spin": "It was run without spin.", "outcome": "The dopant mixes so strongly with the host's valence band that its holes are neither clearly free nor clearly bound, so they are given no number, Fermi level or mass.", "undoped_gap_eV": 1.963, "conduction_edge": {"shift_eV": 0.039, "weight_kept_percent": 96, "on_the_dopant_percent": 0.4}, "valence_edge": {"note": "It isn't well defined, since the dopant spreads its weight over levels that lie well apart.", "split_between": [{"shift_eV": -0.406, "weight_percent": 37}, {"shift_eV": 0.323, "weight_percent": 61}]}, "impurity_bands_in_the_gap": [{"range_at_its_few_k_points_eV": [-0.04, 0.32], "on_the_dopant_percent": 4, "on_its_neighbours_percent": 30, "can_hold_electrons": 4}], "energies_looked_at_eV": [-1.3, 5.0], "notes": ["Its k-mesh is too coarse to give a wide band's mean level or filling, and may part one such band into several entries."]}, "r²SCAN, a meta-GGA": {"k_mesh": "6×6×6, through Γ", "spin": "It was started with a moment, and lost it.", "outcome": "The dopant mixes so strongly with the host's valence band that its holes are neither clearly free nor clearly bound, so they are given no number, Fermi level or mass.", "undoped_gap_eV": 1.411, "conduction_edge": {"shift_eV": 0.041, "weight_kept_percent": 96, "on_the_dopant_percent": 0.4}, "valence_edge": {"note": "It isn't well defined, since the dopant spreads its weight over levels that lie well apart.", "split_between": [{"shift_eV": -0.421, "weight_percent": 33}, {"shift_eV": 0.264, "weight_percent": 64}]}, "impurity_bands_in_the_gap": [{"mean_eV": 0.1, "range_eV": [-0.01, 0.26], "filled_percent": 63, "on_the_dopant_percent": 3, "on_its_neighbours_percent": 27, "can_hold_electrons": 2}], "energies_looked_at_eV": [-1.6, 4.3]}, "TASK, a meta-GGA made for band gaps": {"k_mesh": "6×6×6, through Γ", "spin": "It was started with a moment, and lost it.", "outcome": "The dopant mixes so strongly with the host's valence band that its holes are neither clearly free nor clearly bound, so they are given no number, Fermi level or mass.", "undoped_gap_eV": 1.479, "conduction_edge": {"shift_eV": 0.051, "weight_kept_percent": 96, "on_the_dopant_percent": 0.4}, "valence_edge": {"note": "It isn't well defined, since the dopant spreads its weight over levels that lie well apart.", "split_between": [{"shift_eV": -0.515, "weight_percent": 27}, {"shift_eV": 0.249, "weight_percent": 70}]}, "impurity_bands_in_the_gap": [{"mean_eV": 0.05, "range_eV": [-0.08, 0.25], "filled_percent": 62, "on_the_dopant_percent": 3, "on_its_neighbours_percent": 25, "can_hold_electrons": 2}], "energies_looked_at_eV": [-1.4, 4.6]}, "LAK, a meta-GGA made for gaps and bonding": {"k_mesh": "6×6×6, through Γ", "spin": "It was started with a moment, and lost it.", "outcome": "The dopant mixes so strongly with the host's valence band that its holes are neither clearly free nor clearly bound, so they are given no number, Fermi level or mass.", "undoped_gap_eV": 1.768, "conduction_edge": {"shift_eV": 0.041, "weight_kept_percent": 96, "on_the_dopant_percent": 0.4}, "valence_edge": {"note": "It isn't well defined, since the dopant spreads its weight over levels that lie well apart.", "split_between": [{"shift_eV": -0.411, "weight_percent": 35}, {"shift_eV": 0.289, "weight_percent": 62}]}, "impurity_bands_in_the_gap": [{"mean_eV": 0.09, "range_eV": [-0.06, 0.29], "filled_percent": 76, "on_the_dopant_percent": 4, "on_its_neighbours_percent": 30, "can_hold_electrons": 4}], "energies_looked_at_eV": [-1.6, 4.6]}}, "run_times": ["PBEsol relaxation of a doped cell in VASP, 6 runs (64 atoms): 99 to 314 s each on 8 vCPUs (AMD EPYC, Intel Xeon).", "r²SCAN relaxation of a doped cell in VASP, 2 runs (64 to 128 atoms): 246 to 543 s each on 16 vCPUs (AMD EPYC, Intel Xeon).", "r²SCAN relaxation of a doped cell in VASP, 2 runs (64 to 128 atoms): 326 to 622 s each on 32 vCPUs (AMD EPYC).", "r²SCAN bands of the doped cell in VASP, 2 runs (128 atoms): 1,421 to 1,922 s each on 32 vCPUs (AMD EPYC, Intel Xeon).", "r²SCAN stress of the doped cell in VASP (128 atoms): 2,750 s on 32 vCPUs (Intel Xeon).", "r²SCAN stress of the undoped cell in VASP (128 atoms): 1,721 s on 32 vCPUs (AMD EPYC).", "r²SCAN bands of the undoped cell in VASP (128 atoms): 1,749 s on 32 vCPUs (AMD EPYC).", "r²SCAN bands of the undoped cell with carriers in a uniform background in VASP (128 atoms): 998 s on 32 vCPUs (AMD EPYC).", "TASK bands of the doped cell in VASP (128 atoms): 1,970 s on 32 vCPUs (AMD EPYC).", "TASK bands of the undoped cell in VASP (128 atoms): 1,774 s on 32 vCPUs (Intel Xeon).", "TASK bands of the undoped cell with carriers in a uniform background in VASP (128 atoms): 1,584 s on 32 vCPUs (Intel Xeon).", "LAK bands of the doped cell in VASP (128 atoms): 2,523 s on 32 vCPUs (AMD EPYC).", "LAK bands of the undoped cell in VASP (128 atoms): 1,254 s on 32 vCPUs (AMD EPYC).", "LAK bands of the undoped cell with carriers in a uniform background in VASP (128 atoms): 1,199 s on 32 vCPUs (AMD EPYC).", "HSE06 bands of the doped cell in VASP (128 atoms): 7,169 s on 32 vCPUs (AMD EPYC).", "HSE06 bands of the undoped cell in VASP (128 atoms): 7,062 s on 32 vCPUs (AMD EPYC).", "HSE06 bands of the undoped cell with carriers in a uniform background in VASP (128 atoms): 5,800 s on 32 vCPUs (AMD EPYC)."]}